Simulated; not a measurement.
{"formula": "BaCaAs2O7", "space_group": "P-1", "property": "Seebeck coefficient against doping and temperature", "of": {"carriers": "electrons"}, "method": {"name": "Boltzmann equation at a constant relaxation time, on r²SCAN's bands with spin–orbit coupling", "program": "The DFT code and BoltzTraP2 26.3.1", "known_error": "In our only tests with gaps over 1 eV in r²SCAN, on three oxides and TiCoSb, whose gaps reach 2.2 eV, it fell short of all 14 measured coefficients, typically by a third."}, "notes": ["BoltzTraP2 interpolated the bands from 166 k-points that symmetry leaves distinct, and misses further points near the edges by about 1 meV.", "Each mass is that of one parabolic band with as many electrons and the same conductivity or Seebeck coefficient.", "The values without an axis are for grains of all orientations side by side. In so low a symmetry the axes are the conductivity's principal ones, which are found anew at each doping and temperature.", "While one sign of carrier conducts, the coefficient depends on how the relaxation time changes with energy, and not on its length. The second set of values has scattering in proportion to the density of states, which in doped crystals missed measurements by more, nearly always falling short, and sometimes had the wrong sign.", "The highest power factor is sought among the dopings of 10¹⁷ to 10²¹ per cm³ that give the coefficient the carriers' own sign, and leave the Fermi level within 0.5 eV of the gap.", "Doping only moves the Fermi level in the static crystal's bands, which is crude at 10²¹ per cm³. Phonon drag and polarons are left out, and whether the crystal can be so doped or so heated isn't calculated.", "The remaining notes are on the crystal's structure and ground state.", "The gap in r²SCAN is typically 20 to 30% too narrow, by our tests."], "caution": "Some of these results are doubtful; see the notes after them.", "structure": {"cell": {"a": 5.942, "b": 7.29, "c": 7.833, "alpha": 101.17, "beta": 90.28, "gamma": 95.83}, "sites": [["Ba", "2i", 0.22, 0.2685, 0.4336], ["Ca", "2i", 0.195, 0.1611, 0.8966], ["As", "2i", 0.2844, 0.6661, 0.8946], ["As", "2i", 0.3, 0.7704, 0.3112], ["O", "2i", 0.0824, 0.9013, 0.321], ["O", "2i", 0.0892, 0.8181, 0.8868], ["O", "2i", 0.2212, 0.4514, 0.7776], ["O", "2i", 0.2705, 0.6132, 0.1075], ["O", "2i", 0.2817, 0.6375, 0.462], ["O", "2i", 0.4499, 0.1015, 0.681], ["O", "2i", 0.4549, 0.233, 0.1254]], "relaxed_in": "r²SCAN", "starting_structure": "a guess, made by putting other elements into another crystal's structure, and relaxing or resizing it with learned potentials"}, "values": {"net_doping_per_cm3": [1e+18, 1e+19, 1e+20, 1e+21], "seebeck_coefficient_microvolt_per_K": {"300 K": [-405, -214, -70, null], "600 K": [-496, -301, -127, null], "900 K": [-550, -354, -170, null]}, "seebeck_coefficient_with_scattering_by_density_of_states_microvolt_per_K": {"300 K": [-354, -170, -42, null], "600 K": [-444, -250, -85, null], "900 K": [-496, -300, -120, null]}, "seebeck_coefficient_by_axis_microvolt_per_K": {"best conducting": {"300 K": [-405, -215, -70, null], "600 K": [-496, -301, -127, null], "900 K": [-551, -354, -170, null]}, "second": {"300 K": [-405, -215, -70, null], "600 K": [-497, -301, -127, null], "900 K": [-551, -355, -171, null]}, "third": {"300 K": [-405, -214, -69, null], "600 K": [-495, -300, -126, null], "900 K": [-549, -352, -168, null]}}, "conductivity_over_relaxation_time_1e18_per_ohm_m_s": {"300 K": [0.054, 0.54, 5.1, null], "600 K": [0.052, 0.52, 4.9, null], "900 K": [0.049, 0.49, 4.7, null]}, "conductivity_over_relaxation_time_by_axis_1e18_per_ohm_m_s": {"best conducting": {"300 K": [0.06, 0.6, 5.6, null], "600 K": [0.057, 0.57, 5.4, null], "900 K": [0.055, 0.54, 5.2, null]}, "second": {"300 K": [0.054, 0.54, 5.0, null], "600 K": [0.052, 0.51, 4.9, null], "900 K": [0.049, 0.49, 4.7, null]}, "third": {"300 K": [0.049, 0.49, 4.5, null], "600 K": [0.047, 0.46, 4.4, null], "900 K": [0.044, 0.44, 4.2, null]}}, "fermi_level_above_the_conduction_band_bottom_eV": {"300 K": [-0.06, 0.01, 0.15, null], "600 K": [-0.17, -0.04, 0.13, null], "900 K": [-0.3, -0.12, 0.1, null]}, "conductivity_mass_in_electron_masses": {"300 K": [0.52, 0.52, 0.56, null], "600 K": [0.54, 0.55, 0.57, null], "900 K": [0.57, 0.57, 0.6, null]}, "seebeck_mass_in_electron_masses": {"300 K": [0.5, 0.5, 0.52, null], "600 K": [0.51, 0.51, 0.52, null], "900 K": [0.52, 0.52, 0.53, null]}, "highest_power_factor_over_relaxation_time_1e10_W_per_m_K2_s": {"300 K": 2.9, "600 K": 7.9, "900 K": 14}, "doping_at_that_power_factor_per_cm3": {"300 K": 3e+19, "600 K": 9e+19, "900 K": 2e+20}, "seebeck_coefficient_at_that_power_factor_microvolt_per_K": {"300 K": -131, "600 K": -136, "900 K": -141}, "gap_of_these_bands_eV": 4.56}, "ground_state": {"method": "r²SCAN", "program": "dft", "energy_above_hull_meV_per_atom": 0, "magnetic_order": "none"}, "notes_on_the_results": {"notes": ["The bands have a gap of 4.56 eV, against a gap of 4.56 eV without spin–orbit coupling.", "Within 0.3 eV of their bottom, the conduction bands have minima at Γ (one valley).", "A null Seebeck coefficient at one doping is where the Fermi level would lie over 0.5 eV beyond the gap, which wasn't calculated."]}, "run_times": {"this_property": ["r²SCAN+SOC single point with band energies, 3 runs (22 atoms, 36 k-points): from 33 s (bands at 32 k-points) to 1.7 min (bands at 103 k-points) on 16 vCPUs (Intel Xeon), summing to 3.8 min.", "BoltzTraP2, band interpolation and Boltzmann transport (22 atoms, 20 bands, 166 irreducible k-points): 6 s on 4 vCPUs (AMD EPYC).", "BoltzTraP2, band interpolation and search for valleys (22 atoms, 20 bands, 166 irreducible k-points): 3 s on 4 vCPUs (AMD EPYC).", "Together these used 61 vCPU-minutes."]}}